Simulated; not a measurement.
{"formula": "RbAg2Cd2Cl7", "space_group": "I4/mmm", "property": "spin–orbit splittings at the band edges", "method": {"name": "r²SCAN with spin–orbit coupling", "program": "dft", "known_error": "In our tests on 11 semiconductors with no atom heavier than tellurium, r²SCAN's split-off energies were typically 5% under the measured ones (in Carrier and Wei, arXiv:cond-mat/0403409), while its gaps are usually too narrow, and its spin splittings have had only one test against measurement (Sakano et al., arXiv:1205.3005)."}, "notes": ["The bands, and so the gap, were made self-consistent with spin–orbit coupling, with no atom moved.", "The crystal has an inversion, which with time reversal keeps every level twofold, so no band's spins are split.", "Coordinates of k are in the reciprocal axes of the conventional cell.", "The remaining notes are on the crystal's structure and ground state.", "r²SCAN+rVV10 puts Cu's and Ag's filled d levels too high, so such a compound's gap is typically 1 to 2 eV too narrow, and can close."], "structure": {"cell": {"a": 5.345, "c": 21.041}, "sites": [["Rb", "2a", 0, 0, 0], ["Ag", "4d", 0, 0.5, 0.25], ["Cd", "4e", 0, 0, 0.3793], ["Cl", "2b", 0, 0, 0.5], ["Cl", "4e", 0, 0, 0.2572], ["Cl", "8g", 0, 0.5, 0.1177]], "relaxed_in": "r²SCAN+rVV10", "starting_structure": "a calculated one from the Alexandria database"}, "values": {"r²SCAN_gap_without_the_coupling_eV": 1.34, "r²SCAN_gap_with_the_coupling_eV": 1.33, "valence_top_at": "near k = (0.5, 0.5, 0.02)", "conduction_bottom_at": "Γ", "valence_spin_splitting_meV": 0, "valence_spin_splitting_coefficient_α_eV_Å": 0, "conduction_spin_splitting_meV": 0, "conduction_spin_splitting_coefficient_α_eV_Å": 0}, "ground_state": {"method": "r²SCAN+rVV10", "program": "dft", "energy_above_hull_meV_per_atom": 33, "magnetic_order": "none"}, "notes_on_the_results": {"notes": ["Without the coupling, neither edge is a threefold level that lies clear of the other bands, so no split-off energy is given."]}, "run_times": {"this_property": ["r²SCAN single point, 2 runs (12 atoms): 6 s (36 k-points) and 14 s (147 k-points) on 4 vCPUs (Intel Xeon).", "r²SCAN single point with band energies, 3 runs (12 atoms, 36 k-points): from 7 s (bands at 14 k-points) to 15 s (bands at 50 k-points) on 4 vCPUs (Intel Xeon), summing to 31 s.", "r²SCAN+SOC single point with band energies (12 atoms, 36 k-points, with a search for the band edges over many further k-points): 9 s on 16 vCPUs (AMD EPYC).", "Together these used 5.8 vCPU-minutes."]}}